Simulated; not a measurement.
{"formula": "InGa2Cl7", "space_group": "Pna2_1", "property": "electric field gradients and quadrupole couplings", "method": {"name": "r²SCAN+rVV10", "program": "dft", "known_error": "In our tests on 74 crystals, 83 quadrupole couplings of various elements lay typically 10% from the measured ones, and within 25% four times in five, though small ones can be far off."}, "notes": ["The gradients are for atoms at rest. Vzz is the tensor's principal value of largest size. A coupling is the size of eQVzz/h, for the isotope's tabulated quadrupole moment Q (Stone, IAEA, INDC(NDS)-0833, 2021). A site's number counts its element's sites in the structure's order.", "Spin–orbit coupling is left out, which can move the gradients at and beside In. In our tests it moved some heavy elements' by next to nothing, and Bi's in Bi₂Se₃ by over half.", "The remaining notes are on the crystal's structure and ground state.", "The gap of a halide in r²SCAN+rVV10 is typically 25 to 35% too narrow, by our tests."], "caution": "Some of these results are doubtful; see the notes after them.", "structure": {"cell": {"a": 11.675, "b": 8.744, "c": 10.622}, "sites": [["In", "4a", 0.1127, 0.1311, 0], ["Ga", "4a", 0.1108, 0.621, 0.1334], ["Ga", "4a", 0.1769, 0.0725, 0.3758], ["Cl", "4a", 0.0036, 0.8083, 0.1933], ["Cl", "4a", 0.0151, 0.171, 0.3217], ["Cl", "4a", 0.0242, 0.4652, 0.0072], ["Cl", "4a", 0.1616, 0.8674, 0.4906], ["Cl", "4a", 0.2089, 0.5114, 0.2787], ["Cl", "4a", 0.2044, 0.5497, 0.7221], ["Cl", "4a", 0.2441, 0.7492, 0.0107]], "relaxed_in": "r²SCAN+rVV10", "starting_structure": "a calculated one from the Materials Project"}, "values": {"sites": {"In": {"Vzz_1e21_V_per_m2": 1.8, "asymmetry": 0.99, "isotope": "115In", "quadrupole_coupling_size_MHz": 33.7, "highest_NQR_line_MHz": 5.13}, "Ga1": {"Vzz_1e21_V_per_m2": 8.54, "asymmetry": 0.15, "isotope": "69Ga", "quadrupole_coupling_size_MHz": 35.3, "highest_NQR_line_MHz": 17.7}, "Ga2": {"Vzz_1e21_V_per_m2": 7.66, "asymmetry": 0.21, "isotope": "69Ga", "quadrupole_coupling_size_MHz": 31.7, "highest_NQR_line_MHz": 15.9}, "Cl1": {"Vzz_1e21_V_per_m2": 18.2, "asymmetry": 0.16, "Vzz_axis": "towards a neighbouring Ga", "isotope": "35Cl", "quadrupole_coupling_size_MHz": 36.0, "highest_NQR_line_MHz": 18.1}, "Cl2": {"Vzz_1e21_V_per_m2": 18.4, "asymmetry": 0.16, "Vzz_axis": "towards a neighbouring Ga", "isotope": "35Cl", "quadrupole_coupling_size_MHz": 36.4, "highest_NQR_line_MHz": 18.3}, "Cl3": {"Vzz_1e21_V_per_m2": 18.2, "asymmetry": 0.14, "Vzz_axis": "towards a neighbouring Ga", "isotope": "35Cl", "quadrupole_coupling_size_MHz": 36.0, "highest_NQR_line_MHz": 18.1}, "Cl4": {"Vzz_1e21_V_per_m2": 17.1, "asymmetry": 0.33, "Vzz_axis": "towards a neighbouring Ga", "isotope": "35Cl", "quadrupole_coupling_size_MHz": 33.8, "highest_NQR_line_MHz": 17.2}, "Cl5": {"Vzz_1e21_V_per_m2": 19.6, "asymmetry": 0.12, "Vzz_axis": "towards a neighbouring Ga", "isotope": "35Cl", "quadrupole_coupling_size_MHz": 38.8, "highest_NQR_line_MHz": 19.4}, "Cl6": {"Vzz_1e21_V_per_m2": 18.1, "asymmetry": 0.15, "Vzz_axis": "towards a neighbouring Ga", "isotope": "35Cl", "quadrupole_coupling_size_MHz": 35.8, "highest_NQR_line_MHz": 17.9}, "Cl7": {"Vzz_1e21_V_per_m2": -15.0, "asymmetry": 0.71, "Vzz_axis": "at 89° to its shortest bond (to Ga)", "isotope": "35Cl", "quadrupole_coupling_size_MHz": 29.6, "highest_NQR_line_MHz": 16.0}}}, "ground_state": {"method": "r²SCAN+rVV10", "program": "dft", "energy_above_hull_meV_per_atom": 0, "magnetic_order": "none"}, "notes_on_the_results": {"notes": ["By Löwdin's projections, Cl1's p orbital along the axis of Vzz holds 1.59 electrons, and the two across it 1.90 each on average; Cl2's p orbital along the axis of Vzz holds 1.60 electrons, and the two across it 1.89 each on average; Cl5's p orbital along the axis of Vzz holds 1.59 electrons, and the two across it 1.90 each on average. These counts move charge from anions to cations, so they compare only between sites with like neighbours, and to about 0.03 electron. In our tests such counts followed large changes of a gradient, but not always those of about 10%.", "Where the asymmetry is near 1, Vzz's sign and axis say little."]}, "run_times": {"this_property": ["r²SCAN+rVV10 single point with electric field gradients (40 atoms, 54 k-points): 54 s on 16 vCPUs (AMD EPYC).", "r²SCAN+rVV10 single point (40 atoms, 54 k-points): 86 s on 16 vCPUs (AMD EPYC).", "Together these used 37 vCPU-minutes."]}}